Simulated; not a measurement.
{"formula": "BeSnP2", "space_group": "I-42d", "property": "Seebeck coefficient against doping and temperature", "of": {"carriers": "electrons"}, "method": {"name": "Boltzmann equation at a constant relaxation time, on HSE06's bands with spin–orbit coupling, as our own script fitted them to its levels and r²SCAN's", "program": "The DFT code and BoltzTraP2 26.3.1"}, "notes": ["BoltzTraP2 interpolated the bands from 281 k-points that symmetry leaves distinct, and misses further points near the edges by about 3 meV.", "Each mass is that of one parabolic band with as many electrons and the same conductivity or Seebeck coefficient.", "The values without an axis are for grains of all orientations side by side.", "While one sign of carrier conducts, the coefficient depends on how the relaxation time changes with energy, and not on its length. The second set of values has scattering in proportion to the density of states, which in doped crystals missed measurements by more, nearly always falling short, and sometimes had the wrong sign.", "Doping only moves the Fermi level in the static crystal's bands, which is crude at 10²¹ per cm³. Phonon drag and polarons are left out, and whether the crystal can be so doped or so heated isn't calculated.", "The remaining notes are on the crystal's structure and ground state.", "The gap in r²SCAN is typically 20 to 30% too narrow, by our tests."], "caution": "Some of these results are doubtful; see the notes after them.", "structure": {"cell": {"a": 5.408, "c": 10.874}, "sites": [["Be", "4a", 0, 0, 0], ["Sn", "4b", 0, 0, 0.5], ["P", "8d", 0.1986, 0.25, 0.125]], "relaxed_in": "r²SCAN", "starting_structure": "a calculated one from the Materials Project"}, "values": {"net_doping_per_cm3": [1e+18, 1e+19, 1e+20, 1e+21], "seebeck_coefficient_microvolt_per_K": {"300 K": [-465, -270, -101, -44], "600 K": [-561, -364, -182, -84], "900 K": [-633, -436, -249, -120]}, "seebeck_coefficient_with_scattering_by_density_of_states_microvolt_per_K": {"300 K": [-417, -224, -62, -19], "600 K": [-500, -303, -118, -36], "900 K": [-554, -357, -168, -54]}, "seebeck_coefficient_by_axis_microvolt_per_K": {"a": {"300 K": [-465, -270, -102, -40], "600 K": [-559, -363, -180, -77], "900 K": [-628, -430, -243, -112]}, "c": {"300 K": [-478, -282, -93, -79], "600 K": [-590, -394, -223, -135], "900 K": [-708, -512, -330, -174]}}, "conductivity_over_relaxation_time_1e18_per_ohm_m_s": {"300 K": [0.081, 0.8, 7.4, 54], "600 K": [0.072, 0.72, 6.7, 54], "900 K": [0.065, 0.65, 6.2, 54]}, "conductivity_over_relaxation_time_by_axis_1e18_per_ohm_m_s": {"a": {"300 K": [0.12, 1.1, 11, 72], "600 K": [0.1, 1.0, 9.5, 71], "900 K": [0.091, 0.91, 8.7, 71]}, "c": {"300 K": [0.011, 0.12, 1.2, 18], "600 K": [0.011, 0.11, 1.1, 19], "900 K": [0.013, 0.13, 1.4, 21]}}, "undoped_seebeck_coefficient_microvolt_per_K": {"900 K": -16}, "undoped_seebeck_coefficient_with_scattering_by_density_of_states_microvolt_per_K": {"900 K": -28}, "undoped_seebeck_coefficient_by_axis_microvolt_per_K": {"a": {"900 K": -185}, "c": {"900 K": 723}}, "undoped_conductivity_over_relaxation_time_1e18_per_ohm_m_s": {"900 K": 0.00043}, "undoped_conductivity_over_relaxation_time_by_axis_1e18_per_ohm_m_s": {"a": {"900 K": 0.00053}, "c": {"900 K": 0.00024}}, "undoped_carriers_of_each_sign_per_cm3": {"900 K": 3400000000000000.0}, "fermi_level_above_the_conduction_band_bottom_eV": {"300 K": [-0.08, -0.01, 0.08, 0.33], "600 K": [-0.21, -0.09, 0.05, 0.32], "900 K": [-0.37, -0.19, 0.0, 0.3]}, "conductivity_mass_in_electron_masses": {"300 K": [0.35, 0.35, 0.38, 0.52], "600 K": [0.39, 0.39, 0.42, 0.52], "900 K": [0.43, 0.44, 0.45, 0.52]}, "seebeck_mass_in_electron_masses": {"300 K": [0.8, 0.8, 0.79, 1.5], "600 K": [0.84, 0.85, 0.89, 1.5], "900 K": [0.98, 0.99, 1.0, 1.5]}, "highest_power_factor_over_relaxation_time_1e10_W_per_m_K2_s": {"300 K": 11, "600 K": 38, "900 K": 78}, "doping_at_that_power_factor_per_cm3": {"300 K": 1e+21, "600 K": 1e+21, "900 K": 1e+21}, "seebeck_coefficient_at_that_power_factor_microvolt_per_K": {"300 K": -44, "600 K": -84, "900 K": -120}, "with_a_coefficient_of_at_least_100_microvolt_per_K": {"highest_power_factor_over_relaxation_time_1e10_W_per_m_K2_s": {"300 K": 8.2, "600 K": 32}, "doping_at_that_power_factor_per_cm3": {"300 K": 5e+19, "600 K": 6e+20}, "seebeck_coefficient_at_that_power_factor_microvolt_per_K": {"300 K": -146, "600 K": -100}}, "gap_of_these_bands_eV": 1.6}, "ground_state": {"method": "r²SCAN", "program": "dft", "energy_above_hull_meV_per_atom": 5, "magnetic_order": "none"}, "notes_on_the_results": {"notes": ["The bands are r²SCAN's, corrected by a fit to HSE06's own levels at 43 k-points. Near the edges the fit misses a point that is left out of it by about 7 meV, on average.", "The bands have a gap of 1.60 eV, against a gap of 1.17 eV in r²SCAN with spin–orbit coupling.", "Within 0.3 eV of their bottom, the conduction bands have minima at a point near k = (0, 0, 0.6) (2 valleys), at Γ (one valley, 0.23 eV higher) and at the zone-boundary point k = (0, 0, 1) (one valley, shared by 2 bands, 0.28 eV higher). Here k is in the reciprocal axes of the conventional cell. Valleys with a barrier of under 15 meV between them count as one.", "The undoped values hang on the gap, and the coefficient above all on the assumption that electrons and holes have the same relaxation time. At 900 K they hold only for a perfect crystal, since a real one's defects can outnumber so few carriers. At 300 and 600 K the gap is too wide for the sums to give them.", "The highest power factor is sought among the dopings of 10¹⁷ to 10²¹ per cm³ that give the coefficient the carriers' own sign, and leave the Fermi level within 0.5 eV of the gap. At 300, 600 and 900 K it is still rising at one of those limits. At 300 and 600 K its coefficient is under 100 μV/K in size, so the carriers' own conduction of heat would leave a poor thermoelectric."], "on_the_method": {"known_error": "In our only tests with gaps over 1 eV in r²SCAN, on three oxides and TiCoSb, whose gaps reach 2.2 eV, it fell short of all 14 measured coefficients, typically by a third."}}, "run_times": {"this_property": ["r²SCAN+SOC single point with band energies, 4 runs (8 atoms, 75 k-points): from 6 s (bands at 21 k-points) to 24 s (bands at 157 k-points) on 16 vCPUs (AMD EPYC), summing to 57 s.", "r²SCAN+SOC single point with band energies, 2 runs (8 atoms, 75 k-points): 13 s (bands at 6 k-points) and 15 s (bands at 12 k-points) on 4 vCPUs (AMD EPYC).", "Gaussian-process model of a hybrid's correction to the bands, 3 runs: 2 s each on 4 vCPUs (AMD EPYC), summing to 6 s.", "HSE06+SOC single point with band energies, 2 runs (8 atoms, 75 k-points, light settings): 1.8 min (bands at 13 k-points) and 2.4 min (bands at 18 k-points) on 16 vCPUs (AMD EPYC).", "BoltzTraP2, band interpolation and Boltzmann transport (8 atoms, 16 bands, 281 irreducible k-points): 14 s on 4 vCPUs (AMD EPYC).", "BoltzTraP2, band interpolation and search for valleys (8 atoms, 16 bands, 281 irreducible k-points): 21 s on 4 vCPUs (AMD EPYC).", "Together these used 87 vCPU-minutes."]}}